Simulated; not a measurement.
{"material": "amorphous In₅₆Zn₂₀Mg₁₉Ga₅ oxide", "nominal_atomic_percent": {"Ga": 2.17, "In": 24.3, "Mg": 8.24, "O": 56.62, "Zn": 8.68}, "how_its_cells_were_made": "The learned potential PET-MAD-S 1.6 cooled 6 melts of about 100 atoms (starting temperature 3100 to 3400 K) at 69 to 220 K/ps, with its pressure corrected to DFT's, to 45% of their starting temperature, and then to 300 K in a few ps. VASP, in r²SCAN+rVV10 without spin, then relaxed each glass's atoms and volume at 0 K. Springs kept the hot anions from pairing. So fast a quench leaves more disorder than a real glass has, and the composition may really crystallise or unmix.", "cell": "Number 4 of 6. One cell's values scatter about the glass's.", "atoms_in_the_cell": {"Ga": 2, "In": 24, "Mg": 9, "O": 56, "Zn": 8}, "structure": {"method": "A learned potential's quench, last relaxed in r²SCAN+rVV10 by our DFT code.", "cubic_cell_side_angstrom": 10.792, "positions_angstrom": {"Ga": [[5.1, 7.82, 8.98], [0.9, 6.0, 5.27]], "In": [[2.55, 8.11, 7.23], [2.43, 2.57, 4.33], [4.26, 2.24, 7.81], [4.68, 4.85, 2.76], [6.34, 7.58, 3.38], [3.94, 10.57, 9.54], [4.31, 4.49, 10.09], [4.51, 5.59, 6.04], [2.71, 7.53, 0.35], [5.15, 0.87, 5.22], [10.13, 8.29, 3.72], [1.35, 4.76, 1.32], [1.43, 10.43, 1.31], [8.31, 5.99, 5.81], [10.04, 3.51, 4.36], [8.49, 5.16, 2.07], [1.02, 2.46, 9.65], [7.66, 1.67, 2.9], [10.37, 5.47, 9.12], [7.83, 9.73, 1.5], [1.45, 0.64, 7.09], [4.7, 10.29, 2.21], [10.05, 7.77, 0.11], [6.85, 0.53, 8.39]], "Mg": [[6.34, 2.29, 0.26], [10.23, 2.61, 1.47], [6.63, 6.21, 0.08], [2.89, 7.46, 3.49], [2.13, 4.17, 6.98], [8.42, 3.63, 10.16], [10.17, 0.31, 4.25], [7.85, 9.6, 5.33], [7.91, 8.58, 8.87]], "O": [[3.96, 4.09, 4.56], [2.76, 2.37, 6.42], [0.95, 6.24, 10.62], [6.78, 6.99, 9.0], [9.71, 7.54, 8.75], [0.59, 9.95, 3.11], [3.35, 0.4, 0.75], [0.96, 6.98, 3.77], [8.34, 10.44, 3.43], [1.81, 2.82, 2.36], [1.03, 8.83, 0.17], [2.33, 6.13, 6.48], [8.68, 5.92, 0.1], [8.01, 1.67, 9.72], [3.14, 8.84, 2.07], [2.97, 5.95, 1.96], [4.01, 4.37, 7.93], [8.77, 9.56, 10.44], [3.64, 0.69, 3.73], [5.21, 1.53, 9.53], [6.42, 4.28, 10.01], [8.32, 4.73, 4.17], [4.66, 7.48, 7.14], [1.06, 0.97, 5.06], [1.07, 9.43, 7.5], [4.84, 3.4, 1.23], [4.67, 6.66, 4.17], [8.97, 2.52, 5.85], [7.89, 7.68, 4.72], [10.39, 3.7, 10.6], [6.55, 5.02, 6.41], [2.91, 8.68, 5.15], [8.04, 3.11, 1.33], [9.86, 9.46, 5.42], [2.51, 3.63, 10.61], [5.91, 9.73, 4.6], [4.55, 6.56, 10.4], [6.41, 0.65, 1.5], [10.43, 4.51, 2.46], [1.03, 4.15, 5.17], [6.25, 2.33, 4.19], [0.64, 3.96, 8.1], [7.81, 9.81, 7.33], [6.04, 8.7, 1.7], [9.75, 1.87, 3.17], [9.05, 7.9, 2.01], [2.54, 1.2, 8.84], [4.19, 10.69, 6.95], [6.46, 5.86, 2.08], [3.3, 8.55, 9.25], [10.57, 1.27, 8.29], [8.73, 4.44, 8.26], [5.83, 9.54, 9.38], [6.14, 1.88, 6.87], [10.22, 6.55, 6.23], [0.19, 1.07, 0.4]], "Zn": [[4.74, 9.01, 5.92], [7.14, 3.18, 5.71], [6.91, 5.13, 8.32], [2.12, 10.22, 4.36], [10.19, 8.54, 7.1], [9.75, 2.89, 7.52], [3.26, 2.29, 1.18], [9.6, 0.48, 9.86]]}}, "density": {"method": "The volume that VASP's r²SCAN+rVV10 gave after the learned potential's quench.", "known_error": "It was 4% from the measured density (root mean square) in 45 oxide glasses and dense films.", "g_per_cm3": 5.99}, "thermal_conductivity": {"method": "Calculated by the harmonic theory of Allen and Feldman, in r²SCAN+rVV10 without spin, by our plane-wave PAW DFT code. That relaxed the cell's atoms again at its volume, to 0.003 eV/Å, and found its force constants by perturbation theory, at 500 eV and Γ. They were interpolated to 4×4×4 wavevectors, with the long-ranged forces of the Born charges. A mode's diffusivity sums its couplings to the others by the heat flux, and we gave that sum's delta function a Gaussian's standard deviation of 1.1 meV, which is four spacings of the lower half of the modes. The modes have Bose–Einstein statistics, and the structure is frozen at every temperature. Anharmonicity, the long free paths of sound waves, any electrons' heat and a film's interfaces are left out.", "known_error": "It usually reads low, and it failed its check on films. For about 55 bulk oxide glasses at room temperature, it gave a median 0.8 of the measured value, and 0.65 to 1.1 for eight in ten. About a quarter of those were measured as diffusivities, which we multiplied by our own heat capacities. For 19 oxide and nitride films the median was 0.8 too, but that range was 0.5 to 1.6, and it predicted the changes between one laboratory's films no better than assuming none. In–Zn and In–Ga–Zn oxides read 0.45 to 0.75, and no oxide of Hf or Zr could be checked. Other temperatures are nearly unchecked, and the cold values can be much lower still, as Si₃N₄'s was at 100 K.", "at_300_k_w_per_m_k": 0.753, "along_x_y_and_z_at_300_k_w_per_m_k": [0.79, 0.732, 0.737], "by_temperature_w_per_m_k": {"100 K": 0.411, "150 K": 0.547, "200 K": 0.642, "250 K": 0.708, "300 K": 0.753, "400 K": 0.806, "500 K": 0.835, "600 K": 0.852}}, "dielectric_response": {"method": "Perturbation theory in r²SCAN+rVV10 by our DFT code, on a shifted 2×2×2 mesh, with the ions' part from the harmonic modes at Γ. One soft mode can dominate that part in a cell.", "known_error": "These weren't themselves checked against measurements. In 356 oxide cells both constants were a median 2% above those of a method in VASP, whose static constant erred by about 25% against measured oxides. That one was 1.6 to 1.8 times too high for five of nine films with much La or Zr, and only 0.4 to 0.6 of the four highest measured constants, those of Nb₂O₅, SrTa₂O₆, LaLuO₃ and a bismuth borate.", "electronic_dielectric_constant": 4.19, "static_dielectric_constant": 14.6, "mean_born_charges_e": {"Ga": 2.8, "In": 3.16, "Mg": 2.08, "O": -2.08, "Zn": 2.07}}, "notes_on_the_results": {"remarks": ["1 of the 6 melts showed Bragg peaks at first, and ended amorphous only when cooled again, faster."]}, "run_times": ["r²SCAN+rVV10 relaxation, perturbation theory with a field and Allen–Feldman sums in our DFT code (99 atoms): 548 s on 16 vCPUs (AMD EPYC)."]}